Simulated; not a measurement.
{"subject": "Segregation of S to the coincidence interface of Ru(0001) with β-Si3N4(0001)", "series": ["Guests at the coincidence interface of Ru(0001) with β-Si3N4(0001), in which the guest changes", "S at the interfaces of Ru (hcp), in which the other material or the faces that meet changes"], "method": "Plane-wave PAW r²SCAN, at a cutoff of 510 eV, with no spin–orbit coupling, zero-point energy or entropy. The periodic cell has 318 sites and one guest for every 1.58 nm² of the interface, 13.5 Å from its images. Its size is fixed, and its second interface, whose atoms are held, is 12.5 Å away across the Ru. The learned potential PET-MAD proposed forms at the interface from 84 starts. r²SCAN relaxed 7 of those forms, mostly the likeliest to be lowest. The perfect crystal, in a cell of 96 sites, was searched likewise. The starts had the guest both on sites and in holes, and an atom that it replaces goes to the perfect crystal. A guest beside a vacancy wasn't tried, and a large one may lie lower there. Nor was it tried on the sites of the Si3N4 or inside that, where it may lie lower. Relaxations ran to 0.015 eV/Å, looser than the program's default, on 2 k-points with a Gaussian smearing of 0.25 eV. Each energy is a single point on 16 k-points, at a smearing of 0.15 eV, with a search for lower electronic states, extrapolated to no smearing. In those the program solves a few k-points and interpolates to the rest, which isn't its default, and the search's trials take a coarser mesh. The other cells' meshes are about as dense. The other methods are such single points on r²SCAN's lowest structures, scaled to their own volume of Ru: PBEsol (480 eV, lengths × 0.9954) and RPBE (480 eV, lengths × 1.0116). Neighbours are an element's atoms up to 1.25 times as far as its nearest. A segregation energy is a form's energy less that of the guest's lowest form in the perfect crystal, so a negative one means that the interface binds it. Whether the guest would dissolve or precipitate isn't tested.", "known_errors": "In our tests on 6 cases at interfaces, twice the area moved the lowest segregation energy by 0.04 eV on average (8% of the mean size, and at most 0.11 eV), and the change in the work of separation by 0.07 eV on average (8% of the mean size, and at most 0.18 eV). Harder searches on other potentials found a form over 0.05 eV lower, in the bulk or at the interface, in none of 20 random cases, and on the faces in 4 of 20. None of those tests had a compound wire or SiO2. ", "lab_check": "Too few measurements could be compared to pass or fail our segregation energies at interfaces. Against the only one, a loosely measured enthalpy at Al's interface with Al₂O₃, r²SCAN bound the guest too weakly, by 57% of the measured size.", "clean_interface": {"method": "r²SCAN", "surface_cells_of_wire_and_partner": [25, 3], "angle_between_their_shortest_lattice_vectors_deg": 30.0, "wire_strain_percent": 0, "partner_principal_strains_percent": [2.6, 2.6], "wire_thickness_A": 12.5, "partner_thickness_A": 12.0, "wire_atoms_in_a_full_layer": 25, "wire_atoms_added_at_the_interface": 0, "wires_outer_layers": [{"atoms": 25, "spacing_from_the_partners_first_layer_A": 2.01}], "pairs_across_the_interface": {"Ru-N": {"shortest_A": 2.09, "within_2.6_A": {"pairs_per_nm2": 11.4, "mean_A": 2.26}}, "Ru-Si": {"shortest_A": 2.3, "within_3.08_A": {"pairs_per_nm2": 17.1, "mean_A": 2.69}}}, "work_of_separation_J_m2": 2.63, "work_of_parting_one_layer_within_the_wire_J_m2": 5.14, "found_by": "learned potentials' searches over translations and the number of the wire's atoms, with the lowest forms relaxed in r²SCAN. The orientation and termination were chosen, and the interface was kept sharp."}, "in_the_perfect_crystal": [{"form": "in place of Ru", "r²SCAN": {"site_without_the_guest": {"neighbours": "12 Ru at a mean 2.67 Å", "Voronoi_volume_A3": 13.5}, "guest_off_that_site_A": 0.47, "guest_to_neighbours_A": {"Ru": [2.36, 2.37, 2.53, 2.53, 2.54, 2.54, 2.8, 2.81]}, "guest_Voronoi_volume_A3": 13.7, "largest_move_of_the_host_A": 0.06, "guest_Bader_charge_e": -0.56}}], "at_the_interface": [{"form": "in place of Ru, 1.0 Å from the plane", "such_places_per_nm2": 0.63, "r²SCAN": {"site_without_the_guest": {"neighbours": "9 Ru at a mean 2.62 Å and 4 N at a mean 3.22 Å", "Voronoi_volume_A3": 15.0}, "guest_to_neighbours_A": {"Ru": [2.4, 2.41, 2.41, 2.55, 2.55, 2.56, 2.84, 2.84, 2.85]}, "guest_Voronoi_volume_A3": 14.7, "largest_move_of_the_host_A": 0.11, "guest_Bader_charge_e": -0.57, "segregation_energy_eV": -2.6}}, {"form": "in place of Ru, 1.0 Å from the plane (the roomiest site)", "such_places_per_nm2": 1.89, "r²SCAN": {"site_without_the_guest": {"neighbours": "9 Ru at a mean 2.66 Å, 4 N at a mean 3.35 Å and 2 Si at a mean 3.29 Å", "Voronoi_volume_A3": 15.1}, "guest_off_that_site_A": 0.43, "guest_to_neighbours_A": {"Ru": [2.35, 2.39, 2.4, 2.43, 2.5, 2.69, 2.86], "N": [3.12, 3.33, 3.65]}, "guest_Voronoi_volume_A3": 15.3, "largest_move_of_the_host_A": 0.16, "guest_Bader_charge_e": -0.54, "segregation_energy_eV": -2.18}}, {"form": "in place of Ru, 1.0 Å from the plane", "such_places_per_nm2": 1.89, "r²SCAN": {"site_without_the_guest": {"neighbours": "1 N at a mean 2.49 Å, 9 Ru at a mean 2.68 Å and 1 Si at a mean 2.62 Å", "Voronoi_volume_A3": 14.9}, "guest_off_that_site_A": 0.53, "guest_to_neighbours_A": {"Ru": [2.29, 2.38, 2.42, 2.45, 2.52, 2.71, 2.83], "N": [3.1, 3.46, 3.65]}, "guest_Voronoi_volume_A3": 15.3, "largest_move_of_the_host_A": 0.21, "guest_Bader_charge_e": -0.55, "segregation_energy_eV": -1.97}}, {"form": "in place of Ru, 1.2 Å from the plane", "such_places_per_nm2": 1.89, "r²SCAN": {"site_without_the_guest": {"neighbours": "1 Si at a mean 2.30 Å, 9 Ru at a mean 2.63 Å and 5 N at a mean 3.41 Å", "Voronoi_volume_A3": 13.3}, "guest_off_that_site_A": 0.55, "guest_to_neighbours_A": {"Si": [2.22], "Ru": [2.33, 2.37, 2.55, 2.61, 2.79, 2.81], "N": [3.01, 3.11, 3.16, 3.35, 3.39]}, "guest_Voronoi_volume_A3": 14.2, "largest_move_of_the_host_A": 0.12, "guest_Bader_charge_e": -0.96, "segregation_energy_eV": -1.77}}, {"form": "interstitial, 0.6 Å from the plane, towards the Si3N4", "such_places_per_nm2": 1.89, "r²SCAN": {"nearest_site_of_the_clean_cell_A": 1.89, "guest_to_neighbours_A": {"Ru": [2.17, 2.26, 2.39], "Si": [2.48, 2.78], "N": [2.54, 2.63, 2.92, 2.97]}, "guest_Voronoi_volume_A3": 14.7, "largest_move_of_the_host_A": 0.42, "guest_Bader_charge_e": -0.41, "segregation_energy_eV": -1.57}}, {"form": "in place of Ru, 0.9 Å from the plane", "such_places_per_nm2": 1.89, "r²SCAN": {"site_without_the_guest": {"neighbours": "2 N at a mean 2.61 Å, 2 Si at a mean 2.66 Å and 9 Ru at a mean 2.70 Å", "Voronoi_volume_A3": 13.4}, "guest_off_that_site_A": 0.54, "guest_to_neighbours_A": {"Ru": [2.28, 2.3, 2.42, 2.49, 2.55, 2.66, 2.79], "N": [2.92, 3.08], "Si": [3.06, 3.1]}, "guest_Voronoi_volume_A3": 13.6, "largest_move_of_the_host_A": 0.27, "guest_Bader_charge_e": -0.52, "segregation_energy_eV": -1.35}}, {"form": "in place of Ru, 1.0 Å from the plane (the tightest site)", "such_places_per_nm2": 1.89, "r²SCAN": {"site_without_the_guest": {"neighbours": "1 N at a mean 2.09 Å, 1 Si at a mean 2.44 Å and 9 Ru at a mean 2.68 Å", "Voronoi_volume_A3": 12.8}, "guest_off_that_site_A": 0.57, "guest_to_neighbours_A": {"Ru": [2.25, 2.28, 2.28, 2.65, 2.66, 2.66], "N": [2.65], "Si": [2.68]}, "guest_Voronoi_volume_A3": 12.8, "largest_move_of_the_host_A": 0.26, "guest_Bader_charge_e": -0.52, "segregation_energy_eV": -0.72}}], "lowest_form": {"segregation_energy_eV": {"r²SCAN": -2.6, "PBEsol": -2.59, "RPBE": -2.42}, "agreement": "The methods agree on the sign. In r²SCAN, PBEsol and RPBE the interface binds the guest. They span 0.18 eV, or 7% of the largest."}, "cohesion": {"method": "The cell is parted between its two materials by 13 Å of vacuum, with a dipole correction, and relaxed. The change in the work of separation is the guest's energy on the faces less that in its lowest form at the interface (Rice and Wang's measure), so a positive one strengthens it and a negative one embrittles it. This is ideal brittle parting, with no plasticity, and it matters only as far as the guest gathers there. r²SCAN relaxed 6 of the potential's forms on the faces. The two materials stay joined at the cell's second interface.", "lab_check": "This sort missed its lab check, of the sign of a guest's effect on adhesion. With the guest in the lowest form that counted on either face, r²SCAN (in some cases r²SCAN+rVV10) had the right sign in 12 of 13 cases where it lowers a measured adhesion, and in 6 of 11 where it raises one (3 of 11 before we found values on oxides' faces unsound, and stopped counting them). With the guest kept on the wire's face those were 9 of 13 and 9 of 11. Most of the measurements are loose, and a bare face can be far more reactive than a real one.", "doubts": ["Some of these results are doubtful; see the notes after them."], "with_the_guest_on_the_face_of_the_wire": {"form": "added, 1.7 Å beyond the outermost plane of the face of Ru", "r²SCAN": {"guest_to_neighbours_A": {"Ru": [2.3, 2.3, 2.3]}, "largest_move_of_the_host_A": 0.13, "guest_Bader_charge_e": -0.51, "change_in_work_function_eV": 0.03, "segregation_energy_eV": -4.76}, "change_in_work_of_separation_eV_per_guest": {"r²SCAN": -2.17, "PBEsol": -1.96, "RPBE": -2.1}, "at_this_coverage": {"r²SCAN": {"J_m2": -0.22, "percent_of_the_clean_work": -8.3}}, "agreement": "The methods agree on the sign. In r²SCAN, PBEsol and RPBE it lowers the work of separation of the interface. They span 0.21 eV, or 10% of the largest."}, "with_the_guest_on_the_face_of_the_other_material": {"form": "added, 1.1 Å beyond the outermost plane of the face of Si3N4", "r²SCAN": {"guest_to_neighbours_A": {"N": [1.78], "Si": [2.27]}, "largest_move_of_the_host_A": 0.41, "guest_Bader_charge_e": -0.25, "change_in_work_function_eV": 0.01, "segregation_energy_eV": -2.27}, "change_in_work_of_separation_eV_per_guest": {"r²SCAN": 0.33, "PBEsol": 0.43, "RPBE": 0.23}, "at_this_coverage": {"r²SCAN": {"J_m2": 0.03, "percent_of_the_clean_work": 1.3}}, "agreement": "The methods agree on the sign. In r²SCAN, PBEsol and RPBE it raises the work of this parting, which isn't the easiest. They span 0.20 eV, or 47% of the largest."}, "notes_on_the_results": {"doubts": ["So its faces are metastable, and the value of a guest that disturbs them is unsure by up to about 0.7 eV.", "The bare Si3N4 is rough and soft. "]}}, "structure": {"about": "The lowest form at the interface, relaxed in r²SCAN, in Å, from the guest outwards. The interface is normal to z.", "cell": [[13.522, 0.0, 0.0], [-6.761, 11.71, 0.0], [0.0, 0.0, 24.551]], "atoms": "S 0.00 0.00 0.00; Ru 1.41 -0.76 -1.80; Ru -1.36 -0.84 -1.80; Ru -0.05 1.60 -1.80; Ru -2.52 0.01 0.40; Ru 1.25 2.19 0.39; Ru 1.27 -2.18 0.39; Ru 2.82 0.09 0.35; Ru -1.34 -2.48 0.35; Ru -1.49 2.41 0.35; N 2.24 1.12 2.20; N -0.15 -2.51 2.20; N -2.10 1.38 2.20; N 0.00 0.00 3.55; Ru 2.69 1.55 -1.85; Ru -0.01 -3.10 -1.85; Ru -2.69 1.56 -1.84; Ru 0.00 0.00 -3.96; Si 1.73 0.21 3.60; Si -0.68 -1.60 3.60; Si -1.05 1.39 3.60; Si 2.84 -2.35 2.30; Si 0.61 3.64 2.30; Si -3.46 -1.29 2.30; Ru 2.70 -3.03 -1.81; Ru 1.27 3.86 -1.81; Ru -3.99 -0.82 -1.81; Ru 4.09 -0.75 -1.79; Ru -2.70 -3.17 -1.79; Ru -1.40 3.92 -1.79; N 2.41 -1.41 3.71; N 0.01 2.80 3.71; N -2.43 -1.39 3.70; Ru -0.02 -4.74 0.10; Ru 4.12 2.36 0.10; Ru -4.11 2.39 0.10; Si 3.37 2.48 2.27; Si 0.46 -4.16 2.27; Ru 4.18 -2.26 0.27; Si -3.83 1.68 2.27; Ru -0.14 4.75 0.27; Ru -4.05 -2.49 0.27; Ru 1.35 -2.33 -3.94; Ru -2.70 -0.01 -3.94; Ru 1.34 2.34 -3.94; Ru 2.71 0.01 -3.95; Ru -1.35 -2.35 -3.95; Ru -1.37 2.35 -3.95; N 2.38 3.98 2.34; N 2.25 -4.05 2.34; N -4.64 0.07 2.34; Ru 2.61 4.51 0.22; Ru 2.59 -4.51 0.22; Ru -5.21 0.01 0.21; Ru 5.41 0.10 0.31; Ru -2.62 -4.74 0.31; Ru -2.80 4.64 0.31; N 2.26 1.04 5.08; N -0.24 -2.47 5.08; N -2.03 1.44 5.08; N 4.55 -2.52 2.30; N -0.09 5.21 2.30; N -4.47 -2.68 2.30; Ru 4.06 3.91 -1.87; Ru 1.36 -5.47 -1.87; Ru -5.42 1.56 -1.87; Ru 5.47 1.55 -1.87; Ru -1.40 -5.52 -1.87; Ru -4.08 3.97 -1.87; Ru 4.06 -2.32 -3.93; Ru -4.04 -2.35 -3.93; Ru -0.02 4.68 -3.93; Ru -0.01 -4.68 -3.94; Ru 4.06 2.34 -3.93; Ru -4.06 2.35 -3.94; N 4.30 2.48 3.73; N -0.01 -4.96 3.73; N -4.30 2.49 3.73; Ru 1.36 -0.79 -6.09; Ru -0.01 1.58 -6.09; Ru -1.37 -0.79 -6.10; Si 2.96 -2.28 5.12; Si 0.49 3.71 5.12; Si -3.46 -1.43 5.12; Ru 5.41 -3.11 -1.80; N 0.00 0.00 6.51; Si 3.28 2.48 5.12; Si 0.50 -4.08 5.13; Si -3.79 1.61 5.13; Ru 2.71 -4.66 -3.95; Ru 2.68 4.68 -3.95; Ru -5.40 -0.02 -3.95; Ru 5.42 0.00 -3.95; Ru -2.72 -4.69 -3.95; Ru -2.71 4.70 -3.95; Si 1.75 0.19 6.52; Si -0.72 -1.62 6.52; Si -1.05 1.43 6.52; Si 3.04 5.63 2.28; Si 3.35 -5.45 2.28; Si -6.40 -0.18 2.28; N 2.26 -3.90 5.09; N 2.24 3.91 5.09; N -4.52 -0.01 5.09; Ru 2.71 1.56 -6.10; Ru -0.01 -3.13 -6.10; Ru -2.71 1.57 -6.10; N -4.41 4.86 2.20; Ru 4.05 -5.44 -1.80; Ru 6.78 -0.79 -1.80; Ru -6.73 2.28 0.29; Ru 5.44 -4.63 0.25; N 2.48 -1.42 6.56; N -0.02 2.87 6.56; N -2.48 -1.44 6.56; Si 5.66 -2.51 3.60; Ru -5.37 4.74 0.29; Ru 6.79 -2.40 0.25; Ru 2.70 -3.13 -6.09; Ru 1.35 3.91 -6.09; Ru 4.06 -0.78 -6.09; Ru -4.07 -0.78 -6.09; Ru -2.71 -3.13 -6.09; Ru -1.36 3.91 -6.10; N 4.72 -2.48 5.09; N -0.22 5.33 5.09; N -4.51 -2.85 5.09; Si -5.01 4.07 3.62; N -7.11 1.39 2.20; N 6.67 -1.07 3.68; N 4.35 -5.39 3.68; Ru -6.76 3.90 -1.78; Si 3.30 -5.34 5.09; Si 2.97 5.53 5.09; Si -6.28 -0.19 5.09; Ru 5.40 -4.68 -3.93; Ru 6.77 -2.34 -3.93; Ru -6.76 2.36 -3.97; Ru 0.00 0.00 -8.20; Ru -5.43 4.68 -3.97; N 4.28 2.46 6.56; N -0.01 -4.94 6.56; N -4.27 2.48 6.56; Ru 4.05 3.92 -6.10; Ru 1.36 -5.47 -6.10; Ru -5.42 1.55 -6.10; Ru 5.41 1.55 -6.11; Ru -1.37 -5.47 -6.11; Ru -4.06 3.91 -6.12; N 2.26 1.04 7.96; N -0.24 -2.48 7.96; N -2.04 1.45 7.96; N -4.50 4.94 5.07; N 6.76 -3.90 3.52; N -6.77 3.90 3.56; Si -7.50 2.30 3.62; Ru 1.40 2.36 -8.21; Ru 1.34 -2.40 -8.21; Ru -2.75 0.04 -8.21; Ru 2.71 0.02 -8.24; Ru -1.38 2.34 -8.24; Ru -1.34 -2.36 -8.24; Ru 5.39 -3.12 -6.09; N -7.00 1.43 5.07; Si 2.96 -2.28 8.00; Si 0.49 3.71 8.00; Si -3.47 -1.43 8.00; Ru 6.74 -5.47 -1.80; Ru 8.12 -3.13 -1.80; Si 3.29 2.48 8.00; Si 0.49 -4.09 8.00; Si 6.10 -5.55 3.60; Si -3.80 1.62 8.00; Si 5.71 -2.48 6.51; Ru 4.03 -5.47 -6.10; Ru 6.76 -0.76 -6.10; Si -5.01 4.09 6.51; N 2.25 -3.90 8.01; N 2.25 3.90 8.01; N -4.51 0.00 8.01; Ru 8.05 -4.68 0.25; N 0.00 0.00 9.42; Ru 0.02 -4.69 -8.18; Ru 4.05 2.37 -8.18; Ru -4.08 2.33 -8.18; N 6.74 -1.04 6.53; Ru -8.19 4.69 0.29; Ru 4.03 -2.33 -8.23; Ru -4.04 -2.33 -8.23; Ru 0.00 4.66 -8.24; N 4.28 -5.35 6.53; Si 1.75 0.19 9.40; Si -0.72 -1.62 9.40; Si -1.05 1.43 9.40; N 4.72 -2.45 7.96; N -0.24 5.32 7.96; N -4.49 -2.87 7.96; Ru 5.39 -0.01 -8.26; Ru -2.72 -4.67 -8.26; Ru -2.69 4.68 -8.26; N 2.48 -1.42 9.45; N -0.02 2.86 9.45; N -2.47 -1.44 9.45; Ru 2.70 -4.71 -8.28; Ru 2.73 4.70 -8.28; Ru -5.44 0.02 -8.28; Ru -6.77 3.90 -6.11; Si 8.51 -3.65 3.60; Si -7.78 5.34 3.62; Si 3.29 -5.33 7.97; Si 2.96 5.52 7.97; Si -6.27 -0.19 7.97; Ru 8.11 -4.69 -3.93; N -6.76 3.90 6.50; N 6.76 -3.90 6.51; Ru -8.10 4.67 -3.97; Si -7.48 2.29 6.51; Ru 1.32 -0.85 -10.20; Ru 0.07 1.58 -10.20; Ru -1.41 -0.72 -10.20; N -4.50 4.94 7.94; Si 6.05 -5.52 6.51; N -8.77 5.46 2.20; Ru 8.11 -3.11 -6.09; Ru 6.77 -5.48 -6.09; N 4.28 2.47 9.45; N -0.01 -4.95 9.45; N -4.29 2.48 9.45; N -7.00 1.42 7.94; Ru 6.74 -2.32 -8.16; Ru 2.70 1.55 -10.38; Ru -0.02 -3.11 -10.38; Ru -2.70 1.57 -10.38; Ru 5.40 -4.71 -8.16; Ru -5.37 4.70 -8.26; Ru -6.77 2.30 -8.26; Ru 9.45 -5.48 -1.80; Ru 2.69 -3.14 -10.29; N 2.27 1.09 10.80; Ru 1.37 3.90 -10.29; N -0.19 -2.51 10.80; N -2.09 1.42 10.80; Ru -4.07 -0.76 -10.29; Ru 3.96 -0.84 -10.36; Ru -1.26 3.85 -10.36; Ru -2.71 -3.02 -10.36; N 9.25 -5.25 3.68; Si 5.72 -2.47 9.39; Si 8.51 -3.71 6.51; Si -5.01 4.09 9.37; N -8.79 5.34 5.07; Si -7.81 5.33 6.51; Si 2.96 -2.26 10.93; Si 0.47 3.70 10.93; Si -3.44 -1.44 10.93; N 4.27 -5.33 9.40; N 6.76 -1.04 9.40; Si 3.31 2.49 10.92; Si 0.50 -4.11 10.92; Si -3.82 1.62 10.92; Ru 5.33 1.50 -10.32; Ru -1.37 -5.37 -10.32; Ru -3.97 3.87 -10.32; Ru 4.06 3.87 -10.40; Ru 1.31 -5.45 -10.40; Ru -5.38 1.58 -10.40; N 2.24 -3.88 10.99; N 2.23 3.88 10.99; N -4.49 0.00 10.99; Ru 5.36 -3.12 -10.18; N 4.70 -2.47 10.80; N -0.21 5.31 10.80; N -4.50 -2.83 10.80; N -0.01 0.00 12.19; Si -7.48 2.29 9.37; N -6.77 3.90 9.39; N 6.76 -3.90 9.42; Ru 6.74 -0.79 -10.34; Ru 4.07 -5.47 -10.34; Si 1.82 0.30 12.26; Si -0.66 -1.73 12.26; Si -1.17 1.43 12.26; Ru 8.14 -4.67 -8.16; Si 6.03 -5.52 9.39; N 9.25 -5.32 6.53; Si 3.28 -5.30 10.86; Si 2.94 5.50 10.86; Si -6.24 -0.20 10.86; Ru -8.15 4.71 -8.26; Ru 9.48 -5.48 -6.10; N 2.63 -1.27 -12.20; N -0.22 2.91 -12.20; N -2.42 -1.64 -12.20; N -4.51 4.99 10.78; Ru -6.76 3.90 -10.23; N -6.95 1.41 10.78; N -8.80 5.35 7.94; N 4.35 2.52 -12.19; N 0.00 -5.03 -12.19; N -4.37 2.51 -12.19; Si 8.52 -3.72 9.38; Si -7.80 5.33 9.37; Ru 8.14 -3.08 -10.18; Ru 6.78 -5.51 -10.18; Si 5.71 -2.44 12.19; Si -5.02 4.18 12.21; N 6.72 -1.07 12.18; N 4.32 -5.35 12.18; N 9.24 -5.34 9.40; N -6.76 3.90 12.16; Si -7.40 2.25 12.21; N 6.76 -3.90 12.19; Si 6.01 -5.54 12.19; N -8.83 5.31 10.78; Ru 9.45 -5.45 -10.34; Si 8.55 -3.73 12.19; Si -7.87 5.28 12.21; N 9.23 -5.29 12.18"}, "run_times": ["relaxations with the learned potential PET-MAD, which propose the guest's sites, 3 runs (96 to 318 atoms): 98 to 1,325 s each on 16 vCPUs (AMD EPYC).", "r²SCAN relaxation, 3 runs (96 to 97 atoms): 80 to 808 s each on 8 vCPUs (AMD EPYC, Intel Xeon).", "r²SCAN single point, with a search for lower electronic states, in the DFT code, 2 runs (96 atoms): 664 to 815 s each on 8 vCPUs (AMD EPYC).", "PBEsol stresses of the perfect crystal, for its lattice, in the DFT code (2 atoms): 13 s on 16 vCPUs (AMD EPYC).", "PBEsol single point, with a search for lower electronic states, in the DFT code, 2 runs (96 atoms): 564 to 578 s each on 8 vCPUs (AMD EPYC).", "RPBE stresses of the perfect crystal, for its lattice, in the DFT code (2 atoms): 13 s on 16 vCPUs (AMD EPYC).", "RPBE single point, with a search for lower electronic states, in the DFT code, 2 runs (96 atoms): 588 to 739 s each on 8 vCPUs (AMD EPYC).", "r²SCAN relaxation, 9 runs (318 to 319 atoms): 392 to 1,710 s each on 16 vCPUs (AMD EPYC, Intel Xeon).", "r²SCAN single point, with a search for lower electronic states, in the DFT code, 2 runs (318 atoms): 98 to 161 s each on one H200.", "r²SCAN single point, with a search for lower electronic states, in the DFT code, 10 runs (318 to 319 atoms): 106 to 175 s each on one H100.", "PBEsol single point, with a search for lower electronic states, in the DFT code, 4 runs (318 to 319 atoms): 56 to 80 s each on one H100.", "PBEsol single point, with a search for lower electronic states, in the DFT code, 2 runs (318 atoms): 62 to 79 s each on one H200.", "RPBE single point, with a search for lower electronic states, in the DFT code, 4 runs (318 to 319 atoms): 67 to 83 s each on one H100.", "RPBE single point, with a search for lower electronic states, in the DFT code, 2 runs (318 atoms): 68 to 84 s each on one H200.", "r²SCAN relaxation (318 atoms): 30 s on one H200.", "r²SCAN relaxation, 7 runs (318 to 319 atoms): 22 to 33 s each on one H100."]}